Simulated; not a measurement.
{"material": "amorphous Si₅₆N₂₅C₁₉ at 2.555 g/cm³", "family": "covalent amorphous films", "design": {"base": "Si", "second": "C", "second_percent": 19, "third": "N", "third_percent": 25, "fourth": null, "fourth_percent": 0, "packing": 95}, "nominal_atomic_percent": {"C": 19.0, "N": 25.0, "Si": 56.0}, "method": "One cell of this glass, which learned potentials quenched from the melt and DFT then relaxed. One cell's values scatter about the glass's. Springs hindered gas molecules from forming while it was hot, and where there is Si they also hinder any O from bonding to C or H. The density is an input. So fast a quench leaves far more dangling bonds than a real film has, and the composition may really crystallise or unmix. VASP then calculated the cells in r²SCAN+rVV10 at one k-point, without spin. A cell counts as relaxed if no force is over 0.15 eV/Å. A learned potential proposes how the ions follow a strain or a field, and directions in which it slides are pinned. That can leave one cell's modulus a fifth too high. The moduli are Voigt's averages, an upper bound. Neighbours are counted within 0.4 Å of the sum of their covalent radii but not across four-membered rings, and their means are over the atoms other than hydrogen. The mean bond length averages each kind of bond's median, and leaves out bonds to hydrogen. The formation energy is from the elements' crystals and molecules, whose runs had their own cutoff and k-meshes, with no correction. The electrons' responses are plain r²SCAN's. The spectrum is of independent electrons on a finer mesh, with the empty bands raised by HSE06's shift. The index is at 633 nm, from ε∞ in a finite field, with that spectrum's dispersion. A defect's absorption can pull a cell's index below √ε∞.", "check_against_measurements": {"summary": "Against measurements on deposited films, at their measured densities, this method's mean error, and its root-mean-square error in a change, were: Young's modulus 15% high and 31% (9 cases, and 4 with no value); index 31% high and 76% (10 cases, and 7 with no value); dielectric constant κ 4% low and 23% (13 cases, and 1 with no value). Over amorphous materials of all sorts, they were 1% high and 2% for 50 bond lengths, and 1% high and 13% for 53 coordination numbers. The index did no better than predicting no change. No formation energy or thermal conductivity was compared.", "properties": {"Young's modulus": {"bar": "missed, with an error in a change of 31%, against a bar of 22% and 143% for predicting no change", "least_change_taken_as_resolved": "37%"}, "dielectric constant κ": {"bar": "missed, with an error in a change of 23%, against a bar of 15% and 40% for predicting no change", "least_change_taken_as_resolved": "27%"}, "mean bond length": {"bar": "missed, with an error in a change of 2.7% among films, against a bar of 2% and 22% for predicting no change", "least_change_taken_as_resolved": "4%"}, "mean coordination number": {"bar": "missed, with an error in a change of 13% (15% among films), against a bar of 10% and 69% for predicting no change", "least_change_taken_as_resolved": "17%"}}, "failed": {"refractive index": "an error in a change of 76%, against a bar of 3.5% and 18% for predicting no change"}}, "atoms_in_the_cell": {"C": 19, "N": 26, "Si": 57}, "density_g_per_cm3": 2.555, "youngs_modulus_gpa": 177.39, "mean_coordination": 3.588, "mean_bond_length_angstrom": 1.949, "formation_energy_ev_per_atom": -0.225, "pressure_gpa": -4.115, "static_dielectric_constant": 13.171, "refractive_index": 3.27, "bulk_modulus_gpa": 105.146, "shear_modulus_gpa": 72.771, "electronic_dielectric_constant": 9.457, "hse06_gap_between_levels_at_gamma_ev": 0.859, "failures": [], "structure_from_the_learned_potential": {"cubic_cell_side_angstrom": 11.254, "positions_angstrom": {"C": [[7.824, 9.541, 0.1], [7.679, 0.17, 3.55], [4.956, 9.401, 11.178], [3.294, 3.143, 9.561], [4.243, 6.12, 2.902], [0.06, 10.646, 10.454], [8.728, 10.254, 3.787], [10.901, 0.7, 10.475], [9.218, 3.513, 6.384], [8.806, 6.958, 8.523], [6.205, 9.619, 5.174], [2.388, 1.975, 9.547], [0.867, 3.398, 5.658], [9.695, 10.868, 5.011], [8.891, 7.313, 0.683], [8.782, 8.851, 0.786], [9.325, 2.509, 5.479], [4.276, 7.021, 1.862], [11.143, 0.399, 4.738]], "N": [[2.693, 7.495, 10.555], [10.927, 5.461, 1.791], [9.341, 1.771, 1.418], [0.377, 7.991, 0.576], [6.73, 8.195, 2.598], [0.503, 3.056, 0.509], [0.581, 5.617, 10.325], [10.878, 3.196, 3.216], [4.678, 9.993, 2.685], [11.23, 10.278, 2.142], [2.462, 10.028, 9.312], [4.258, 0.968, 1.152], [0.007, 10.46, 7.444], [2.429, 9.952, 0.842], [11.157, 5.646, 7.506], [8.201, 7.451, 4.803], [0.356, 8.077, 8.919], [4.767, 5.461, 10.764], [2.438, 0.353, 3.179], [8.279, 9.722, 7.347], [2.364, 5.196, 1.087], [10.266, 7.913, 3.103], [10.473, 5.642, 4.713], [7.19, 0.89, 6.347], [10.968, 3.329, 9.141], [10.41, 8.1, 6.243]], "Si": [[6.019, 2.112, 6.838], [7.773, 1.285, 2.081], [3.311, 0.359, 9.387], [2.792, 4.11, 8.061], [0.972, 7.288, 10.36], [7.817, 3.644, 7.686], [5.5, 7.4, 7.957], [5.669, 10.854, 3.874], [5.019, 0.11, 11.037], [7.225, 6.043, 5.143], [0.722, 9.805, 8.914], [3.184, 9.154, 10.695], [10.531, 7.231, 7.779], [7.662, 8.416, 8.32], [0.698, 0.324, 3.018], [7.461, 8.799, 4.092], [10.775, 4.664, 6.139], [0.706, 9.698, 0.734], [10.157, 4.75, 3.185], [4.633, 2.826, 4.89], [7.364, 6.744, 1.753], [7.352, 0.126, 0.038], [6.793, 10.513, 6.74], [9.739, 9.466, 2.446], [9.881, 9.77, 6.547], [3.643, 0.7, 4.484], [10.989, 2.179, 1.845], [3.162, 10.393, 6.138], [4.755, 0.208, 7.595], [0.771, 4.766, 0.622], [0.632, 4.752, 8.8], [8.581, 6.109, 10.259], [3.159, 4.562, 2.536], [9.216, 1.469, 10.947], [8.358, 0.981, 5.129], [4.479, 3.745, 10.708], [7.738, 4.867, 3.157], [3.391, 10.93, 1.936], [10.505, 7.099, 1.571], [6.34, 6.271, 10.961], [1.78, 2.34, 6.918], [0.635, 2.227, 10.176], [3.457, 6.331, 0.344], [5.228, 8.643, 1.801], [2.466, 4.175, 4.834], [9.253, 3.58, 9.678], [4.991, 8.419, 5.882], [4.506, 2.698, 1.492], [9.927, 7.298, 4.719], [10.964, 2.324, 4.705], [6.309, 2.998, 2.919], [3.253, 5.857, 6.301], [4.888, 6.354, 4.686], [2.707, 7.999, 5.258], [1.017, 0.118, 6.325], [7.388, 5.951, 7.527], [6.454, 8.596, 10.394]]}}, "structure_relaxed_by_dft": {"cubic_cell_side_angstrom": 11.254, "positions_angstrom": {"C": [[7.834, 9.585, 0.206], [7.647, 0.169, 3.566], [4.981, 9.394, 11.201], [3.259, 3.17, 9.524], [4.241, 6.086, 2.89], [0.084, 10.629, 10.446], [8.715, 10.249, 3.791], [10.858, 0.682, 10.461], [9.182, 3.522, 6.393], [8.776, 6.949, 8.498], [6.2, 9.616, 5.18], [2.345, 1.978, 9.386], [0.856, 3.368, 5.726], [9.682, 10.879, 5.021], [8.884, 7.319, 0.692], [8.816, 8.872, 0.83], [9.273, 2.564, 5.421], [4.276, 7.001, 1.862], [11.14, 0.412, 4.752]], "N": [[2.691, 7.493, 10.565], [10.922, 5.446, 1.768], [9.329, 1.82, 1.505], [0.371, 7.979, 0.581], [6.719, 8.18, 2.602], [0.489, 3.018, 0.456], [0.593, 5.611, 10.305], [10.958, 3.209, 3.212], [4.66, 9.997, 2.686], [0.001, 10.267, 2.181], [2.517, 10.014, 9.29], [4.25, 0.962, 1.143], [0.023, 10.459, 7.429], [2.411, 9.961, 0.822], [11.158, 5.668, 7.487], [8.206, 7.434, 4.792], [0.349, 8.098, 8.928], [4.769, 5.44, 10.781], [2.44, 0.385, 3.172], [8.273, 9.702, 7.36], [2.351, 5.171, 1.078], [10.278, 7.903, 3.112], [10.47, 5.631, 4.701], [7.227, 0.877, 6.389], [10.96, 3.353, 9.085], [10.403, 8.105, 6.241]], "Si": [[6.041, 2.102, 6.852], [7.757, 1.32, 2.134], [3.337, 0.356, 9.354], [2.833, 4.173, 8.003], [0.97, 7.287, 10.362], [7.79, 3.643, 7.723], [5.477, 7.328, 7.899], [5.648, 10.849, 3.884], [5.027, 0.112, 11.029], [7.228, 6.018, 5.094], [0.778, 9.815, 8.893], [3.209, 9.149, 10.694], [10.515, 7.244, 7.78], [7.598, 8.424, 8.36], [0.698, 0.333, 3.034], [7.467, 8.792, 4.093], [10.748, 4.656, 6.142], [0.676, 9.685, 0.744], [10.174, 4.734, 3.171], [4.699, 2.874, 4.911], [7.373, 6.739, 1.744], [7.364, 0.157, 0.091], [6.808, 10.494, 6.745], [9.759, 9.47, 2.473], [9.868, 9.772, 6.555], [3.633, 0.747, 4.482], [11.022, 2.169, 1.843], [3.176, 10.416, 6.104], [4.754, 0.207, 7.57], [0.761, 4.74, 0.596], [0.643, 4.769, 8.769], [8.58, 6.105, 10.253], [3.122, 4.516, 2.535], [9.25, 1.5, 11.037], [8.35, 0.992, 5.134], [4.439, 3.73, 10.688], [7.766, 4.855, 3.115], [3.373, 10.93, 1.924], [10.504, 7.089, 1.568], [6.332, 6.279, 10.962], [1.732, 2.33, 7.09], [0.599, 2.201, 10.081], [3.448, 6.311, 0.343], [5.214, 8.637, 1.814], [2.448, 4.189, 4.888], [9.255, 3.567, 9.675], [5.042, 8.366, 5.888], [4.485, 2.687, 1.478], [9.937, 7.294, 4.721], [10.953, 2.347, 4.717], [6.282, 3.028, 2.928], [3.295, 5.905, 6.333], [4.895, 6.322, 4.661], [2.754, 8.034, 5.22], [1.028, 0.11, 6.31], [7.375, 5.945, 7.478], [6.538, 8.641, 10.439]]}}, "run_times": ["melt and quenches on learned NEPs in LAMMPS, and an anneal on PET-MAD-S 1.6, 6 runs (98 to 102 atoms): 4,463 to 6,214 s each on 4 vCPUs (AMD EPYC).", "r²SCAN+rVV10 relaxation in VASP, 6 runs (98 to 102 atoms): 349 to 923 s each on 16 vCPUs (AMD EPYC, Intel Xeon).", "r²SCAN response to a field in VASP, 4 runs (98 to 102 atoms): 1,440 to 2,476 s each on 16 vCPUs (AMD EPYC, Intel Xeon).", "r²SCAN+rVV10 force constants in VASP, 4 runs (98 to 102 atoms): 389 to 1,242 s each on 16 vCPUs (AMD EPYC, Intel Xeon).", "r²SCAN+rVV10 elastic constants in VASP, 6 runs (98 to 102 atoms): 606 to 2,170 s each on 16 vCPUs (AMD EPYC, Intel Xeon).", "HSE06 levels in VASP, 4 runs (98 to 102 atoms): 83 to 123 s each on 16 vCPUs (AMD EPYC, Intel Xeon).", "r²SCAN optical spectrum in VASP, 4 runs (98 to 102 atoms): 357 to 694 s each on 16 vCPUs (AMD EPYC, Intel Xeon).", "r²SCAN response to a field in VASP (again, by damped steps, as the Born charges had missed their sum rule) (98 atoms): 3,071 s on 16 vCPUs (AMD EPYC)."]}